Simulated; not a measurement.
{"formula": "CsK2BP2", "space_group": "C2/c", "property": "relaxed structure and formation energy", "method": {"name": "r²SCAN+rVV10", "program": "dft"}, "notes": ["A learned potential took the relaxation's first steps, and DFT finished it. No distortion of lower symmetry was looked for, except any that an order of spins or orbitals brings, so the crystal may be unstable against one.", "The hull is built from a list of measured and predicted phases of these elements, in the same method. Most of those were relaxed by a learned potential and then loosely by DFT, which in a few left the potential's cell as it was.", "Our list of phases has no other structure of this formula, so none was compared.", "The gap in r²SCAN+rVV10 is typically 20 to 30% too narrow, by our tests."], "values": {"formation_energy_eV_per_atom": -0.549, "energy_above_hull_meV_per_atom": 10, "cohesive_energy_eV_per_atom": 3.22, "band_gap_eV": 2.04, "gap_is_direct": false, "least_direct_gap_eV": 2.41, "density_g_per_cm3": 2.52, "volume_Å3_per_atom": 31.12, "magnetic_order": "none", "dimensions_of_bonding": 3, "is_polar": false, "nearest_neighbours_Å": {"B–P": 1.77, "K–B": 3.11, "Cs–B": 3.4}, "neighbours": {"Cs": "1 B at 3.40 Å, 6 P (2 at 3.60, 2 at 3.61 and 2 at 3.85 Å) and 6 K (2 at 3.61, 2 at 4.11 and 2 at 4.31 Å)", "K": "2 B at 3.11 and 3.52 Å, 5 P at 3.37 to 3.75 Å, 3 Cs (1 at 3.61, 1 at 4.11 and 1 at 4.31 Å) and 1 K at 3.66 Å [1 more P at 4.37 Å]", "B": "2 P at 1.77 Å (179° apart), 4 K (2 at 3.11 and 2 at 3.52 Å) and 1 Cs at 3.40 Å", "P": "1 B at 1.77 Å, 5 K at 3.37 to 3.75 Å and 3 Cs (1 at 3.60, 1 at 3.61 and 1 at 3.85 Å)"}, "lowest_mixture_of_other_formulas": [{"formula": "K3BP2", "space_group": "C2/c", "share_of_atoms": 0.667, "formation_energy_eV_per_atom": -0.543, "structure_is_from": "the Materials Project"}, {"formula": "Cs3BP2", "space_group": "C2/c", "share_of_atoms": 0.333, "formation_energy_eV_per_atom": -0.593, "structure_is_from": "the Materials Project"}], "energy_above_that_mixture_meV_per_atom": 10}, "structure": {"cell": {"a": 10.028, "b": 8.681, "c": 9.105, "beta": 109.54}, "sites": [["Cs", "4e", 0, 0.1622, 0.25], ["K", "8f", 0.205, 0.4547, 0.9843], ["B", "4e", 0, 0.7701, 0.25], ["P", "8f", 0.1339, 0.2313, 0.6632]], "relaxed_in": "r²SCAN+rVV10", "before_relaxation": {"source": "a calculated one from the Open Quantum Materials Database", "space_group": "C2/c", "cell": {"a": 10.158, "b": 8.877, "c": 9.11, "beta": 108.91}, "sites": [["Cs", "4e", 0, 0.1588, 0.25], ["K", "8f", 0.2024, 0.4536, 0.9817], ["B", "4e", 0, 0.7709, 0.25], ["P", "8f", 0.1341, 0.2312, 0.6635]]}}, "notes_on_the_results": {"notes": ["The formation energy is relative to bcc Cs, bcc K, α-rhombohedral B and black P (measured enthalpies usually start from red P or else from white P, which lies higher).", "No moments survive from a start with parallel spins.", "The band gap is indirect, from the zone-boundary point k = (1, 0, 0) to Γ. The least direct gap lies at the zone-boundary point k = (1, 0, 0). Here k is in the reciprocal axes of the conventional cell."], "on_the_method": {"known_error": "On compounds with a large volume per atom in our tests, it missed measured formation enthalpies by 0.06 eV per atom and volumes by 1.7% on average. Its competing phases and elements may have used any of our builds. Put on one zero, their energies agreed within 0.13 meV per atom in nine of ten, but about one magnetic run in fifty ended in another state."}}, "run_times": {"relaxation_and_ground_state": ["The learned potential PET-MAD, first guess at the structure, which DFT may not use (12 atoms): 11 s on 4 vCPUs (Intel Xeon).", "r²SCAN+rVV10 single point (12 atoms, 30 k-points, spin-polarised): 42 s on 4 vCPUs (Intel Xeon).", "r²SCAN+rVV10 single point (12 atoms, 128 k-points): 5 s on 16 vCPUs (AMD EPYC).", "r²SCAN+rVV10 relaxation (12 atoms, 30 k-points, 6 steps): 6 s on 16 vCPUs (AMD EPYC).", "r²SCAN+rVV10 single point with band energies (12 atoms, 30 k-points, bands at 78 k-points): 9 s on 16 vCPUs (AMD EPYC).", "r²SCAN+rVV10 single point with band energies, 2 runs (12 atoms, 30 k-points): 20 s (bands at 9 k-points) and 22 s (bands at 20 k-points) on 4 vCPUs (Intel Xeon).", "Together these used 12 vCPU-minutes."]}}